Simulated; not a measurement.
{"formula": "ZnS", "space_group": "F-43m", "property": "a dopant's or impurity's charge states, levels and formation energy", "of": {"defect": "Co on Zn's site"}, "series": ["Guests on Zn's site in ZnS (F-43m)", "Co on Zn's site in different crystals"], "results": {"r²SCAN": {"method": {"name": "r²SCAN supercell at one k-point, searched from several starting structures in PBEsol, corrected for its size, and set against HSE06's band edges, with the energies of the states that are stable or nearly so from a larger supercell of 128 atoms", "program": "VASP 6.6.1 for the supercells and the alignment of the band edges, and our DFT code for the host's permittivities, gap in HSE06 and competing phases, with our own scripts for the search, the relaxations and the size correction", "known_error": "As it's run here, against 45 measured levels of 3d metals on a site (19 in Si or Ge), this method was 0.21 eV off on average, or 17% of the gap (101% at worst), and mostly too high, where guessing mid-gap is 24% off. Any that it didn't find in the gap (8) count as at its edge. That missed our pass mark, since it often mistook the change from one guest to another. As it's run here, 30 levels of 3d metals were 0.19 eV from measured ones on average, or 22% of their mean depth, and mostly too high. Any that it didn't find in the gap (1) count as at its edge. The tests of the method as it's run here weren't blind: the calculation, and our rules for which values count, were refined after results on those cases had been seen, though nothing was fitted to them. With earlier builds and no larger supercell, a blind test passed our mark on 28 levels of Ti to Cu, nearly all in tetrahedral semiconductors, whose depths were 0.18 eV from measured ones on average (21% of the mean depth), though both in gaps of over 3.5 eV were 0.8 eV too high. Formation energies were checked only for 8 interstitial 3d metals in Si, and were 0.43 eV (16%) from measured ones on average, and mostly too low.", "formation_energies": "They are VASP's, all lowered by 0.02 eV, which is our DFT code's difference from it on single points at a charge of 0, each with its own elements. That is because VASP's PAW files here are lighter."}, "values": {"host_band_gap_in_HSE06_eV": 3.38, "stable_charges": [0, -1], "further_charges_may_be_stable": true, "transition_levels": [{"charges": "0/-1", "above_valence_band_eV": 2.74, "below_conduction_band_eV": 0.63}], "formation_energy_with_fermi_level_at_valence_band_top_eV": {"+1": 0.24, "0": 0.08, "-1": 2.82}, "formation_energy_with_fermi_level_in_mid_gap_eV": 0.08, "growth_for_these_energies": {"favours_the_defect": "most", "chemical_potentials_from_elements_at_0_K_eV": {"Co": -0.32, "Zn": -1.23}, "in_equilibrium_with": ["solid CoS from our own calculations"]}, "unpaired_electrons": {"0": 3, "-1": 2}, "capture_of_a_carrier": {"charge_before": -1, "captures": "hole", "zero_phonon_line_eV": 2.74, "relaxation_energy_eV": 0.28, "mean_phonon_energy_meV": 26, "huang_rhys_factor": 10.7, "classical_barrier_to_nonradiative_capture_eV": 5.42, "emission_peak_if_radiative_eV": 2.46, "emission_width_at_300_K_eV": 0.29}}, "bader_charges": {"method": "Bader's partition of r²SCAN's density in our DFT code, on VASP's structures and spins, in units of e. They are usually much smaller than formal charges.", "by_the_cell's_charge": {"0": {"guest": 0.97, "atom_that_it_replaces": 0.97, "nearest_neighbours": [{"element": "S", "count": 4, "mean_charge": -0.97, "in_the_perfect_crystal": -0.97}]}, "−1": {"guest": 0.65, "atom_that_it_replaces": 0.97, "nearest_neighbours": [{"element": "S", "count": 4, "mean_charge": -0.99, "in_the_perfect_crystal": -0.97}]}}}, "second_code": {"method": "Our DFT code repeated the stable states in r²SCAN as single points on VASP's structures and spins, with its own PAW files and its own energies of the elements. It then searched each for a lower electronic state, with the spin free and the atoms held. The structures, the band edges, any change in a larger supercell and any hydrogen-like estimate are taken from the first calculation, so those aren't checked.", "levels_above_valence_band": {"(0/−1)": {"VASP_eV": 2.74, "dft_eV": 2.76, "difference_as_percent_of_the_gap": 0.4}}, "formation_energy_from_the_elements_in_mid_gap": {"VASP_eV": 1.01, "dft_eV": 0.99, "difference_as_percent": -1.8}, "search_by_charge": {"0": "It found no state more than 0.05 eV lower.", "−1": "It found no state more than 0.05 eV lower."}}}, "HSE06": {"method": {"name": "HSE06 supercell at one k-point, with the atoms relaxed from where r²SCAN left them after a search in PBEsol, and corrected for its size, with r²SCAN's changes of energy in a larger supercell of 128 atoms", "program": "Our DFT code, after the semilocal runs in VASP 6.6.1, with our own scripts for the search, the relaxations and the size correction", "known_error": "As it's run here, against 45 measured levels of 3d metals on a site (19 in Si or Ge), this method was 0.18 eV off on average, or 16% of the gap (101% at worst), where guessing mid-gap is 24% off. Any that it didn't find in the gap (7) count as at its edge. That missed our pass mark, since it often mistook the change from one guest to another. As it's run here, 30 levels of 3d metals were 0.18 eV from measured ones on average, or 21% of their mean depth. Any that it didn't find in the gap (5) count as at its edge. The tests of the method as it's run here weren't blind: the calculation, and our rules for which values count, were refined after results on those cases had been seen, though nothing was fitted to them."}, "values": {"host_band_gap_eV": 3.38, "stable_charges": [0, -1], "transition_levels": [{"charges": "0/-1", "above_valence_band_eV": 3.03, "below_conduction_band_eV": 0.34}], "capture_of_a_carrier": {"charge_before": -1, "captures": "hole", "zero_phonon_line_eV": 3.03, "relaxation_energy_eV": 0.29, "mean_phonon_energy_meV": 27, "huang_rhys_factor": 10.9, "classical_barrier_to_nonradiative_capture_eV": 6.44, "emission_peak_if_radiative_eV": 2.74, "emission_width_at_300_K_eV": 0.3}}}, "DD-RSH-CAM": {"method": {"name": "DD-RSH-CAM supercell at one k-point, with the atoms relaxed from where r²SCAN left them after a search in PBEsol, and corrected for its size, with r²SCAN's changes of energy in a larger supercell of 128 atoms", "program": "Our DFT code, after the semilocal runs in VASP 6.6.1, with our own scripts for the search, the relaxations and the size correction", "known_error": "As it's run here, against 42 measured levels of 3d metals on a site (19 in Si or Ge), this method was 0.23 eV off on average, or 19% of the gap (89% at worst), where guessing mid-gap is 24% off. Any that it didn't find in the gap (7) count as at its edge. That missed our pass mark, since it often mistook the change from one guest to another. It gave no value for 3 more. As it's run here, 27 levels of 3d metals were 0.44 eV from measured ones on average, or 51% of their mean depth. We count that as a miss. Any that it didn't find in the gap (7) count as at its edge. It gave no value for 3 more, which may be the harder ones. The tests of the method as it's run here weren't blind: the calculation, and our rules for which values count, were refined after results on those cases had been seen, though nothing was fitted to them."}, "values": {"host_band_gap_eV": 4.09, "stable_charges": [0], "transition_levels": []}}}, "agreement": "The functionals r²SCAN, HSE06 and DD-RSH-CAM disagree on whether this defect can turn negative (an acceptor level): in r²SCAN and HSE06 it is stable at a charge of 0 and −1; in DD-RSH-CAM at 0. A level counts here however deep it is, and needn't dope the crystal. Further charges may be stable in r²SCAN. The one level that can be compared is (0/−1): r²SCAN and HSE06 put it 81% and 90% of the way up their gaps, and differ by 9% of the gap. These results aren't independent: the hybrids start from r²SCAN's structures and spins, or from each other's, and try no other charge, and r²SCAN takes HSE06's band edges.", "formation_energy_from_the_elements_in_mid_gap": {"about": "The guest comes from its element at 0 K, and any atom that it replaces returns to its own, so no compound limits their chemical potentials. The Fermi level is in the middle of HSE06's gap, and each method has its own lowest charge there. The elements have r²SCAN's structures and magnetic orders in each method, but for weak moments and moves worth under 0.05 eV, and any change that r²SCAN found in a larger supercell is added in each. Unless it's noted otherwise, the r²SCAN and rev-vdW-DF2 values are VASP's, shifted by our DFT code's difference from it on single points in r²SCAN. The HSE06 value comes from the same code and supercells as its levels, with no dispersion forces. The rev-vdW-DF2 value comes from single points in VASP on r²SCAN's structures and spins, at each charge within 0.5 eV of the lowest in r²SCAN. HSE06's and rev-vdW-DF2's formation energies haven't been checked against measurements. HSE06's value rests on elemental Co, and a hybrid is poorly suited to a magnetic metal.", "r²SCAN": {"program": "VASP, shifted towards our DFT code", "charge": 0, "energy_eV": 0.99}, "HSE06": {"program": "our DFT code", "charge": 0, "energy_eV": 0.08, "by_charge_with_fermi_level_at_valence_band_top_eV": {"0": 0.08, "−1": 3.11}}, "rev-vdW-DF2": {"program": "VASP, shifted towards our DFT code", "charge": 0, "energy_eV": 1.54}, "agreement": {"on_the_sign": "too near zero to tell", "spread_eV": 1.46, "spread_as_percent_of_the_mean_size": 168}}, "explaining_quantities": {"about": "These are for the first supercell, and the charges that came out stable, except those whose energy is only an estimate. Each functional relaxes from the last one's structure, and stops once it's predicted to gain under 8 meV more (16 in r²SCAN, after its first step), so distances may be a few hundredths of an Å off its own minimum, or still the last one's. One k-point can split bonds that should be equal, by as much as 6% for a soft centre in a narrow gap, and so a splitting of that size doesn't show a real distortion. A guest's move off its site may be false too. Orbitals are Kohn–Sham ones at the supercell's one k-point, which misses the band edges, and count from that functional's own valence-band top with no correction for the cell's charge, so they aren't transition levels. The nearest atoms needn't all be bonded.", "host_band_edges_on_r²SCAN's_structure_with_the_mean_potentials_aligned": {"r²SCAN": {"valence_band_top_eV": 0.0, "conduction_band_bottom_eV": 2.7}, "HSE06": {"valence_band_top_eV": -0.45, "conduction_band_bottom_eV": 2.92}}, "host_static_permittivity_in_r²SCAN_principal_values": [8.5, 8.5, 8.5], "r²SCAN": {"moments_and_shares": "within VASP's atomic spheres", "nearest_atoms_of_the_replaced_atom_Å": {"S": [2.33, 2.33, 2.34, 2.34]}, "by_charge": {"0": {"nearest_atoms_Å": {"S": [2.31, 2.31, 2.31, 2.31]}, "guest_off_its_site_Å": 0.03, "largest_move_of_a_host_atom_Å": 0.04, "the_cell's_moment_μB": 3, "moment_on_the_guest_μB": 2.44, "highest_filled_orbital": {"eV": 0.01, "percent_on_the_guest": 9}, "lowest_empty_orbital": {"eV": 2.09, "percent_on_the_guest": 88}}, "-1": {"nearest_atoms_Å": {"S": [2.27, 2.28, 2.32, 2.32]}, "guest_off_its_site_Å": 0.14, "largest_move_of_a_host_atom_Å": 0.1, "the_cell's_moment_μB": 2, "moment_on_the_guest_μB": 1.83, "highest_filled_orbital": {"eV": 2.17, "percent_on_the_guest": 88}, "lowest_empty_orbital": {"eV": 3.65, "percent_on_the_guest": 8}}}}, "HSE06": {"moments_and_shares": "Hirshfeld's and Voronoi's, in our DFT code", "nearest_atoms_of_the_replaced_atom_Å": {"S": [2.33, 2.33, 2.34, 2.34]}, "by_charge": {"0": {"nearest_atoms_Å": {"S": [2.32, 2.32, 2.32, 2.32]}, "guest_off_its_site_Å": 0.02, "largest_move_of_a_host_atom_Å": 0.02, "the_cell's_moment_μB": 3, "moment_on_the_guest_μB": 2.61, "highest_filled_orbital": {"eV": -0.07, "percent_on_the_guest": 2}, "lowest_empty_orbital": {"eV": 3.5, "percent_on_the_guest": 70}}, "-1": {"nearest_atoms_Å": {"S": [2.29, 2.3, 2.34, 2.34]}, "guest_off_its_site_Å": 0.13, "largest_move_of_a_host_atom_Å": 0.07, "the_cell's_moment_μB": 2, "moment_on_the_guest_μB": 1.88, "highest_filled_orbital": {"eV": 1.99, "percent_on_the_guest": 74}, "lowest_empty_orbital": {"eV": 4.39, "percent_on_the_guest": 1}}}}, "DD-RSH-CAM": {"moments_and_shares": "Hirshfeld's and Voronoi's, in our DFT code", "nearest_atoms_of_the_replaced_atom_Å": {"S": [2.33, 2.33, 2.34, 2.34]}, "by_charge": {"0": {"nearest_atoms_Å": {"S": [2.35, 2.35, 2.35, 2.35]}, "guest_off_its_site_Å": 0.02, "largest_move_of_a_host_atom_Å": 0.02, "the_cell's_moment_μB": 3, "moment_on_the_guest_μB": 2.79, "highest_filled_orbital": {"eV": -0.1, "percent_on_the_guest": 1}, "lowest_empty_orbital": {"eV": 5.09, "percent_on_the_guest": 4}}}}}, "structure": {"host": {"relaxed_in": "r²SCAN", "relaxed_by": "our DFT code", "cell": {"a": 5.39}, "sites": [["Zn", "4a", 0, 0, 0], ["S", "4c", 0.25, 0.25, 0.25]], "starting_structure": "a measured one from the Crystallography Open Database"}, "defect_in_r²SCAN": {"supercell_vectors_Å": [[-8.085, 0.0, 8.085], [0.0, 8.085, 8.085], [-8.085, 8.085, 0.0]], "the_16_nearest_atoms_from_the_guest_by_charge_Å": {"0": [["S", 1.34, -1.32, -1.35], ["S", -1.35, -1.32, 1.33], ["S", 1.32, 1.36, 1.32], ["S", -1.33, 1.35, -1.33], ["Zn", 2.69, -2.66, 0.0], ["Zn", 0.0, -2.66, 2.69], ["Zn", 2.68, 0.03, 2.68], ["Zn", -0.01, -2.67, -2.7], ["Zn", -2.71, -2.67, -0.01], ["Zn", -2.69, 0.04, -2.69], ["Zn", 2.69, 0.03, -2.71], ["Zn", -2.71, 0.03, 2.69], ["Zn", -0.01, 2.72, 2.69], ["Zn", 2.69, 2.72, -0.01], ["Zn", -2.7, 2.72, -0.01], ["Zn", -0.01, 2.72, -2.7]], "-1": [["S", -1.36, 1.21, -1.36], ["S", 1.38, 1.18, 1.38], ["S", -1.27, -1.43, 1.32], ["S", 1.32, -1.44, -1.27], ["Zn", 0.0, 2.55, -2.67], ["Zn", -2.67, 2.55, -0.01], ["Zn", 2.7, 2.54, 0.05], ["Zn", 0.05, 2.54, 2.71], ["Zn", 2.68, -0.17, -2.64], ["Zn", -2.64, -0.17, 2.68], ["Zn", -2.68, -0.13, -2.68], ["Zn", 0.06, -2.79, -2.64], ["Zn", -2.63, -2.79, 0.06], ["Zn", 2.71, -0.12, 2.72], ["Zn", -0.01, -2.79, 2.68], ["Zn", 2.68, -2.79, -0.01]]}}}, "notes": {"on all the methods": ["Charges from +3 to −3 were calculated, in a supercell of 54 atoms whose images lie 11.4 Å apart. There, at one mean-value k-point, away from Γ, VASP relaxed 49 defect structures with PBEsol, and then, with r²SCAN, the best at each charge that the defect held. A relaxation stops, often at its first step in the second functional, once it is predicted to gain under 4 meV more in the first or 8 meV in the second (16 after its first step), and that gain is counted. One that runs out of steps may have up to 50 meV left. The size correction (after Kumagai and Oba) uses a static permittivity of 8.5. Of the structures in PBEsol, 12 began from random distortions, at charges of +1, 0 and −1. Where PBEsol left other forms near the best there, the lowest few were relaxed in r²SCAN too. That stage found no clearly lower state that is counted.", "Only the nearest neighbours are listed, so longer bonds may be left out.", "Every value leaves out spin–orbit coupling, which in r²SCAN narrows the host's gap by 0.02 eV (1%).", "The host was relaxed with its symmetry kept. On a coarser k-mesh that both codes took, VASP's gap with the supercell's PAW files differs from our DFT code's in HSE06 by −0.023 eV (−0.7%), and in DD-RSH-CAM by −0.018 eV (−0.4%).", "DD-RSH-CAM's share of exact exchange comes from the electronic permittivity in r²SCAN, and wasn't made self-consistent. Fitted to the screening in the random-phase approximation on r²SCAN's bands, its inverse range is 1.30 Å⁻¹.", "The search can still miss a lower structure. In 91 settled defects of a random sample, twelve further random starting structures at each charge that they held lowered the least energy at some Fermi level by over 0.1 eV in 11, in r²SCAN's first supercell. The median of those falls was 0.4 eV (17% of the gap), and the largest 1.9 eV. Counting unstable charges too, 27 of 424 states fell by over 0.1 eV. This record's values include no such further random structures.", "To scale any error here, 0.1 eV is 3% of this crystal's gap in HSE06. The tests and other runs of ours that the methods' notes cite mostly used earlier builds of the programs."], "on r²SCAN": ["Aligned by the mean electrostatic potential, HSE06's valence-band top lies 0.45 eV below r²SCAN's, and its conduction-band bottom 0.22 eV above r²SCAN's, whose gap is 2.70 eV with the supercell's settings. Unless it is said below, a deep level stays put while those edges move, so its depth changes by that edge's shift.", "With r²SCAN, VASP also relaxed the states that are stable or nearly so in a larger supercell, of 128 atoms whose images lie 15.2 Å apart, and corrected them likewise. That changed their energies by −0.07 eV at +1, 0.00 eV at 0 and +0.04 eV at −1. The results include those changes, while the structures and the relaxation that follows a capture are the first cell's. Any other charge takes the change of the nearest one that was repeated. Counting from the valence-band top, the first cell alone gave (0/−1) at 2.71 eV.", "No positive state was found to be stable in the gap (though the crossing (+1/0) lies only 0.16 eV inside the valence band).", "At a charge of 0, with three unpaired electrons and 89% of the atoms' spin on one Co, it has 4 S at 2.31 Å, where Zn had 4 S at 2.33 Å. At a charge of −1, with two unpaired electrons and 95% of the atoms' spin on one Co, it has 4 S at 2.27 to 2.32 Å, where Zn had 4 S at 2.33 Å.", "At a charge of −1 the defect can capture a hole from the valence-band top, which frees 2.74 eV. The atoms then move, by 2.2 amu^½ Å in mass-weighted distance, and give 0.28 eV to phonons, so the emission peaks at 2.46 eV. Of that relaxation, 0.13 eV is the correction for the cell's size, mostly for the ions' polarisation beyond it. The motion and its forces are only those within the cell. By the forces that set off that motion, the phonons' mean energy is 26 meV, and so the Huang–Rhys factor is 11. That makes the band 0.20 eV wide at half its height in the cold, and 0.29 eV at 300 K. The two states' parabolas cross 5.4 eV up, which is the classical barrier to capture without light. Any error in HSE06's gap passes into these energies. Stiff modes rule the phonons' mean energy, so the Huang–Rhys factor is a lower bound. This isn't the light of a transition within Co's own d or f shells, which wasn't calculated. In our tests of an earlier version of this method in GaN, emission peaks were 0.15 to 0.9 eV too low, or 4 to 26% of its gap.", "Where Co has a partly filled d or f shell, its levels are less sure, since r²SCAN misplaces such a shell. At a charge of +3 a state with two unpaired electrons lay lowest in PBEsol, but had some of its charge in a band. So the one that was kept, with no unpaired electrons, may be an excited state, and that charge more stable than it seems.", "With the Fermi level at the valence-band top, the formation energy is 1.08 eV at a charge of +3, 7.44 eV at −2 and 12.55 eV at −3. By these runs those charges are never stable, and in a larger cell the defect may not keep them.", "With the Fermi level less than 0.55 eV below the conduction-band bottom its energy is below zero, so it would form until it had pushed the Fermi level back.", "At a charge of +1, where it isn't stable, the last carriers may be the band's own, which only so small a cell holds near the defect. HSE06 often makes so wide a gap too narrow, by a few tenths of an eV or, in the widest, by over 2 eV, so levels may lie further from one edge or both than is given, and one just inside the true gap may be missed. The edges' error also passes into the formation energies of charged states, and of those with a shallow or localised carrier.", "The chemical potentials rest on energies at 0 K in r²SCAN, by our DFT code, of the elements, the host and any competing phases, each relaxed within its symmetry and searched for lower magnetic states in small cells. Those phases were picked from lists of known and predicted crystals by earlier calculations and learned potentials' estimates, so one may have been missed. Unmeasured cells that seem to be only the host with a little of the guest weren't counted.", "The formation energy depends only on the difference between the two chemical potentials, and other pairs may give the same."], "on HSE06": ["Our DFT code then relaxed the perfect cell and seven of the defect's structures in HSE06, on the same lattice. The perfect cell's atoms hardly moved. The valence-band top is the perfect cell's highest level, moved by HSE06's step from its k-point to the true top, and the gap of 3.4 eV is HSE06's by our DFT code.", "At each structure's end our DFT code searched for a lower electronic state, with the net spin free. The atoms were held in that search, so it can miss a state that is lower only once they have moved. At a charge of +3 it found a state 0.15 eV lower, with a net moment of 0.0 μB, which isn't counted, since a carrier is in a band or a wide orbital there, which gains too much by exchange with itself in so small a cell. At a charge of +1 it found a state 0.10 eV lower, with a net moment of 2.0 μB, which isn't counted, since a carrier is in a band or a wide orbital there, which gains too much by exchange with itself in so small a cell. At a charge of −3 it found a state 0.34 eV lower, with a net moment of 2.0 μB, which isn't counted, since a carrier is in a band or a wide orbital there, which gains too much by exchange with itself in so small a cell.", "With r²SCAN, VASP also relaxed the states that are stable or nearly so in a larger supercell, of 128 atoms whose images lie 15.2 Å apart, and corrected them likewise. That changed their energies by −0.07 eV at +1, 0.00 eV at 0 and +0.04 eV at −1. HSE06 wasn't run in that cell, and its energies at those charges are given the same changes. Any other charge takes the change of the nearest one that was repeated.", "As the Fermi level rises through the gap, the defect's charge goes from 0 to −1. (0/−1) lies 3.03 eV above the valence-band top and 0.34 eV below the conduction-band bottom. No positive state was found to be stable in the gap (though the crossing (+1/0) lies only 0.30 eV inside the valence band).", "Counting from the valence-band top, the study from r²SCAN's energies, in the same gap, has (0/−1) at 2.74 eV.", "At a charge of 0, with three unpaired electrons and 87% of the atoms' spin on one Co, it has 4 S at 2.32 Å, where Zn had 4 S at 2.33 Å. At a charge of −1, with two unpaired electrons and 93% of the atoms' spin on one Co, it has 4 S at 2.29 to 2.34 Å, where Zn had 4 S at 2.33 Å.", "In HSE06 some of the charge is in a band at a charge of −2, so that state is left out.", "The defect's own relaxation in HSE06 gained 0.06 eV at +3, 0.04 eV at +1, 0.01 eV at 0, 0.01 eV at −1 and 0.01 eV at −3.", "At a charge of −1 the defect can capture a hole from the valence-band top, which frees 3.03 eV. The atoms then move, by 2.0 amu^½ Å in mass-weighted distance, and give 0.29 eV to phonons, so the emission peaks at 2.74 eV. Of that relaxation, 0.13 eV is the correction for the cell's size, mostly for the ions' polarisation beyond it. The motion and its forces are only those within the cell. By the forces that set off that motion, the phonons' mean energy is 27 meV, and so the Huang–Rhys factor is 11. That makes the band 0.21 eV wide at half its height in the cold, and 0.30 eV at 300 K. The two states' parabolas cross 6.4 eV up, which is the classical barrier to capture without light. Any error in HSE06's gap passes into these energies. Stiff modes rule the phonons' mean energy, so the Huang–Rhys factor is a lower bound. This isn't the light of a transition within Co's own d or f shells, which wasn't calculated. This hybrid's light, as it's calculated here, wasn't checked against measurement.", "Where Co has a partly filled d or f shell, its levels are less sure, since its starting structures and spins come from semilocal functionals, and a hybrid too can misplace such a shell.", "HSE06 often makes so wide a gap too narrow, by a few tenths of an eV or, in the widest, by over 2 eV, so levels may lie further from one edge or both than is given, and one just inside the true gap may be missed."], "on DD-RSH-CAM": ["Our DFT code then relaxed the perfect cell and seven of the defect's structures in DD-RSH-CAM, on the same lattice. The perfect cell's atoms hardly moved. The valence-band top is the perfect cell's highest level, moved by DD-RSH-CAM's step from its k-point to the true top, and the gap of 4.1 eV is DD-RSH-CAM's by our DFT code. DD-RSH-CAM's share of exact exchange falls from 100% at short range to 18% at long range, which is the inverse of the crystal's electronic permittivity, and is half way between at 0.4 Å.", "At each structure's end our DFT code searched for a lower electronic state, with the net spin free. The atoms were held in that search, so it can miss a state that is lower only once they have moved. At a charge of +1 it found a state 0.20 eV lower, with a net moment of 2.0 μB, which isn't counted, since a carrier is in a band or a wide orbital there, which gains too much by exchange with itself in so small a cell.", "With r²SCAN, VASP also relaxed the states that are stable or nearly so in a larger supercell, of 128 atoms whose images lie 15.2 Å apart, and corrected them likewise. That changed their energies by −0.07 eV at +1, 0.00 eV at 0 and +0.04 eV at −1. DD-RSH-CAM wasn't run in that cell, and its energies at those charges are given the same changes. Any other charge takes the change of the nearest one that was repeated.", "The defect is neutral at every Fermi level, with no level found in the gap. No positive state was found to be stable in the gap (though the crossing (+1/0) lies only 0.29 eV inside the valence band). No negative state was found to be stable in the gap (though the crossing (0/−1) lies only 0.47 eV inside the conduction band).", "Counting from the valence-band top, the study from r²SCAN's energies, in HSE06's gap of 3.4 eV, has (0/−1) at 2.74 eV. That puts (0/−1) 0.63 eV below HSE06's conduction-band bottom.", "At a charge of 0, with three unpaired electrons and 93% of the atoms' spin on one Co, it has 4 S at 2.35 Å, where Zn had 4 S at 2.33 Å.", "In DD-RSH-CAM some of the charge is in a band at a charge of +3, −2 and −3, so those are left out.", "The defect's own relaxation in DD-RSH-CAM gained 0.04 eV at +1, 0.03 eV at 0 and 0.03 eV at −1.", "Where Co has a partly filled d or f shell, its levels are less sure, since its starting structures and spins come from semilocal functionals, and a hybrid too can misplace such a shell."]}, "run_times": ["HSE06 single point, with a search for lower states, in our DFT code, 2 runs (54 atoms): 179 to 205 s each on 8 vCPUs (AMD EPYC).", "HSE06 relaxation, with a search for lower states, in our DFT code, 8 runs (54 atoms): 66 to 5,565 s each on 8 vCPUs (AMD EPYC, Intel Xeon).", "HSE06 band edges of the host in our DFT code (2 atoms): 11 s on 16 vCPUs (Intel Xeon).", "DD-RSH-CAM single point, with a search for lower states, in our DFT code (54 atoms): 229 s on 8 vCPUs (AMD EPYC).", "DD-RSH-CAM relaxation, with a search for lower states, in our DFT code, 8 runs (54 atoms): 110 to 6,887 s each on 8 vCPUs (AMD EPYC, Intel Xeon).", "DD-RSH-CAM band edges of the host in our DFT code (2 atoms): 15 s on 16 vCPUs (Intel Xeon).", "HSE06 single point of a reference in our DFT code, 2 runs (2 atoms): 23 to 239 s each on 8 vCPUs (AMD EPYC).", "r²SCAN single point, with a search for lower states, in our DFT code, 3 runs (54 atoms): 54 to 127 s each on 8 vCPUs (AMD EPYC, Intel Xeon).", "r²SCAN single point of a reference in our DFT code, 2 runs (2 atoms): 8 to 28 s each on 8 vCPUs (AMD EPYC)."]}